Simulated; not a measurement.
{"formula": "CaSiN2", "space_group": "Cmce", "property": "orbital make-up of the electronic states", "method": {"name": "r²SCAN, with Löwdin's projections of the states", "program": "our DFT code", "known_error": "In our tests on 61 crystals, our DFT code and VASP agreed within 0.05 eV on a centre and 1 point on a share nine times in ten, but another choice of orbitals often changes a share by 10 to 60% of itself, and typically moves a centre by 0.1 eV, or by 0.3 for an early metal's d and 0.7 for a metal's p."}, "notes": ["Our DFT code projects the states on free atoms' orbitals, made orthogonal by Löwdin's method, and our own script averages over energy, so counts and shares are approximate.", "A shell's centre is the mean energy of the middle 80% of its filled states, over all its element's atoms, and its marks are the means around their 10% and 90% points. Its count includes its share of the bonds, so a formally empty shell has one too.", "What a shell has below the lowest energy that is counted, as in the 2s bands of N, O and F, is left out, so its count can be short.", "Energies are from the valence-band top, and states are counted down to −12 eV. A shell may have gaps between its marks, so its centre is a mean and needn't be a level. Weight in a distant band can pull a mark far out, and the centre too.", "The shares of the highest filled and the lowest empty state are means over any states that are degenerate with them. Those within 0.3 eV can differ, since a flatter band nearby can outweigh that state.", "The rest of the states lies in shells that aren't named, such as most elements' outer s, or in no orbital, as between the atoms. Most metals' empty p shells aren't projected on, so their neighbours' counts and shares take in part of that weight.", "The empty d shell of Ca is projected on for the shares, and not for the counts.", "The d shell of Ca is wide enough to take in part of the neighbours' states, so its weight in the filled states can be too high.", "The remaining notes are on the crystal's structure and ground state.", "The gap in r²SCAN is typically 20 to 30% too narrow, by our tests."], "values": {"filled_shells": {"Si 3p": {"electrons_per_atom": 1.1, "centre_eV": -4.78, "lower_mark_eV": -6.7, "upper_mark_eV": -2.7}, "N 2p": {"electrons_per_atom": 4.6, "centre_eV": -3.06, "lower_mark_eV": -6.2, "upper_mark_eV": -1.1}}, "shares_within_0.3_eV_of_the_valence_band_top_percent": {"N 2p": 93, "Ca 3d": 4, "Si 3p": 1, "the rest": 2}, "shares_within_0.3_eV_of_the_conduction_band_bottom_percent": {"Ca 3d": 60, "N 2p": 9, "Si 3p": 9, "the rest": 21}, "shares_of_the_highest_filled_state_percent": {"N 2p": 96, "Ca 3d": 2, "Si 3p": 1, "the rest": 2}, "shares_of_the_lowest_empty_state_percent": {"Ca 3d": 64, "Si 3p": 10, "N 2p": 8, "the rest": 18}}, "structure": {"cell": {"a": 5.403, "b": 10.911, "c": 6.81}, "sites": [["Ca", "8f", 0, 0.1761, 0.0711], ["Si", "8f", 0, 0.0612, 0.6425], ["N", "8e", 0.25, 0.3703, 0.25], ["N", "8f", 0, 0.0984, 0.3911]], "relaxed_in": "r²SCAN", "starting_structure": "a calculated one from the Materials Project"}, "ground_state": {"method": "r²SCAN", "program": "our DFT code", "energy_above_hull_meV_per_atom": 67, "magnetic_order": "none"}, "notes_on_the_results": {"notes": ["The remaining notes are on the crystal's structure and ground state.", "The crystal lies 67 meV per atom above another structure of this formula, one from our own calculations in space group P2_12_12_1.", "Another structure of this formula, a measured one (COD 4311197) in space group Pbca, lies 53 meV per atom below the crystal."]}, "run_times": {"this_property": ["Our DFT code, r²SCAN single point with density of states, 2 runs (16 atoms, 100 k-points, 1,152-point k-mesh for the density of states): 22 to 23 s each on 16 vCPUs (Intel Xeon).", "Of these, the runs added for the analysis of the shells (methods run: r²SCAN) used 6.1 vCPU-minutes.", "Of these, the runs added for the analysis of the band edges (methods run: r²SCAN) used 5.9 vCPU-minutes.", "A calculation may also rest on runs that weren't added for it."]}}